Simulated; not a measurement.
{"formula": "LaIrZn2", "space_group": "R3m", "property": "optical response and colour of a metal", "method": {"name": "r²SCAN", "program": "dft", "known_error": "In our tests on 21 metals, its reflectance near 633 nm missed the measured one by 4 percentage points in the median, but by 19 to 28 in copper, TiN and AuAl₂, and in an earlier test by 38 in VN."}, "notes": ["The spectrum is that of independent particles, without local fields or spin–orbit coupling. The free electrons' damping isn't calculated, but taken as 0.1 eV. The transitions between bands are smeared by 0.1 eV, and their lifetimes, which would smooth peaks and dips, are left out.", "A reflectance is a flat surface's at normal incidence, and the colour is that of its mirror reflection in daylight. They and ε are means over polarisations. The film is free-standing and has that mean ε, and the sunlight is AM1.5G. The sphere is far smaller than the wavelength, and a value for a range is a mean over photon energy. The dip is the lowest clear local minimum from 390 to 750 nm, and its place is only rough.", "r²SCAN misplaces the f levels of La, so the transitions from or to them are unreliable.", "The lowest plasmon is taken as the first energy at which ε₁ rises through zero with an ε₂ under 2, or under 5 if that zero is sharp. The strongest peak of energy loss can lie far higher. Over 8 eV ε₁ often grazes zero, so the plasmon can be many eV wide, and another zero could have counted. Its energy hasn't been tested against measurement."], "caution": "The crystal's structure or ground state is in some doubt; see the notes after the results.", "structure": {"cell": {"a": 4.367, "c": 15.096}, "sites": [["La", "3a", 0, 0, 0], ["Ir", "3a", 0, 0, 0.199], ["Zn", "3a", 0, 0, 0.5241], ["Zn", "3a", 0, 0, 0.8021]], "relaxed_in": "r²SCAN", "starting_structure": "a calculated one from the Alexandria database"}, "values": {"unscreened_plasma_energy_of_free_electrons_eV": 4.31, "least_unscreened_plasma_energy_over_polarisations_eV": 3.43, "polarisation_of_plasmon_and_onset": "across c", "lowest_plasmon_eV": 12.49, "interband_onset_eV": null, "reflectance_percent": {"450 nm": 51, "550 nm": 57, "633 nm": 61, "650 nm": 60}, "permittivity_at_633_nm": {"ε1": -8.4, "ε2": 19}, "dip_in_reflectance": {"wavelength_nm": 460, "reflectance_percent": 51}, "interband_ε2": {"0.5 eV": 89, "0.75 eV": 41, "1 eV": 33, "1.25 eV": 30, "1.5 eV": 25, "2 eV": 18, "3 eV": 12, "5 eV": 6.2}, "plasmonic_quality_−ε1/ε2_at_633_nm": 0.43, "colour_CIELAB": {"L*": 81, "a*": 1, "b*": 6, "C*": 6}, "sunlight_absorbed_by_an_opaque_piece_percent": 39, "daylight_through_a_10_nm_film_percent": 29, "width_of_hyperbolic_range_eV": 0.0, "absorption_of_a_small_sphere_in_water_um2_per_um3": {"400 to 700 nm": 17, "700 to 1350 nm": 5.3}, "mean_interband_ε2_from_800_to_2500_nm": 39}, "ground_state": {"method": "r²SCAN", "program": "dft", "energy_above_hull_meV_per_atom": 76, "magnetic_order": "none"}, "notes_on_the_results": {"notes": ["The free electrons' plasma energy is 4.31 eV (4.7 across c and 3.4 along c). The plasmon is given for light polarised across c, where the crystal conducts best. That polarisation's ε₁ first rises through zero at 6.67 eV, but with an ε₂ of 2.9 that is too damped to count as a plasmon. With such a loss a zero counts only if its width is under a fifth of its energy, and this one's width is 2.06 eV. The lowest zero that is sharp, or has little loss, is the plasmon at 12.49 eV.", "Up to 8 eV, the mean ε₂ of the transitions between bands has a local peak of 91 at 0.5 eV. For light polarised across c, the ε₂ of the transitions between bands is already over 1 at 0.3 eV, the lowest energy that is looked at, so no onset is given. A clear window, in which it stays under 1 just above the plasmon, is looked for only where the plasmon lies under 5 eV.", "At 633 nm, by axis, ε is −14 + 23i across c and 3.1 + 13i along c. Depending on the polarisation, it reflects 69% across c and 43% along c, a contrast of 27 points by the unrounded values.", "The absorption of a small sphere of it in water has no strong, clear peak between 0.5 and 5 eV, but rises to 73 μm² per μm³ by 5 eV. The sphere's plasmon needs ε₁ near −3.5 and a small ε₂.", "From 1.75 eV to 3.37 eV, ε₁ is negative for one polarisation and positive for another, and that is the widest of several such stretches. But to count as hyperbolic it has to be larger in size than ε₂ in both, and no such range is 0.05 eV wide. Within that stretch it comes nearest at 2.36 eV, where ε is −8.8 + 13i across c and 4.6 + 13i along c.", "The remaining notes are on the crystal's structure and ground state.", "The crystal lies 76 meV per atom above another structure of this formula, one from Alexandria in space group Pnma."]}, "run_times": {"this_property": ["r²SCAN single point with independent-particle optics (4 atoms, 700 k-points, 175-point k-mesh for the optics, 69 bands, k·p interpolation between the k-points): 58 s on 4 vCPUs (Intel Xeon)."]}}